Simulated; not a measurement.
{"formula": "BaAu2", "space_group": "P6/mmm", "property": "phonon-limited electrical resistivity", "method": {"name": "Harmonic phonons and their coupling to the electrons by linear response in r²SCAN, without spin–orbit coupling, and then the Boltzmann equation, whose result our own script scales to the converged plasma energy", "program": "dft", "known_error": "In our tests it gave 0.35 to 1.6 times the measured resistivities of 37 compounds, and typically 0.85 times."}, "notes": ["The mesh of phonons stands for a supercell 13 Å wide. The electrons' smearing of 0.4 eV, with which the phonons were calculated, can hide a weak charge-density wave. For the sums over the Fermi surface, the phonons and their coupling were interpolated onto a much denser mesh.", "The resistivity that is given without an axis is the inverse of the conductivity's mean over directions, the mean free path is a mean too, and the plasma energy a root mean square.", "Spin–orbit coupling is left out, which may matter with Au.", "In our tests on 20 superconductors, λ in r²SCAN was typically 1.5 times the value inferred from experiment."], "caution": "Some of these results are doubtful; see the notes after them.", "structure": {"cell": {"a": 4.841, "c": 4.196}, "sites": [["Ba", "1a", 0, 0, 0], ["Au", "2d", "1/3", "2/3", 0.5]], "relaxed_in": "r²SCAN", "starting_structure": "a measured one from the Crystallography Open Database"}, "values": {"resistivity_300K_microohm_cm": 19, "resistivity_by_axis_300K_microohm_cm": {"a": 16, "c": 32}, "resistivity_rise_300K_percent_per_K": 0.34, "resistivity_77K_microohm_cm": 4.4, "resistivity_of_8nm_wire_along_best_of_three_axes_300K_microohm_cm": 34, "current_weighted_mean_free_path_300K_nm": 14, "drude_lifetime_300K_fs": 15, "electronic_thermal_conductivity_by_wiedemann_franz_300K_W_per_m_K": 39, "plasma_energy_eV": 4.2, "plasma_energy_by_axis_eV": {"a": 4.6, "c": 3.2}, "root_mean_square_fermi_speed_1e6_m_per_s": 0.84, "states_of_both_spins_at_fermi_level_per_eV_per_atom": 0.27, "electron_phonon_coupling_lambda": 0.29, "transport_electron_phonon_coupling": 0.29, "phonon_energy_below_which_half_of_the_transport_coupling_lies_meV": 5.5, "phonon_energy_below_which_half_of_the_resistivity_at_77K_lies_meV": 5.4}, "ground_state": {"method": "r²SCAN", "program": "dft", "energy_above_hull_meV_per_atom": 0, "magnetic_order": "none"}, "notes_on_the_results": {"notes": ["The density of states is averaged over much less than 0.1 eV, and a mean over that range differs from it.", "In μΩ cm, the resistivity is 1207 times the transport coupling, λ_tr, over the square of the plasma energy in eV, times 0.99 for how fully 300 K excites the phonons, and times 0.95 for the rest: the current favours the states that scatter least, and the bands change within kT of the Fermi level. The rise with temperature and the value at 77 K are by Ziman's formula, which at 77 K lay 10 to 80% above the full Boltzmann equation in our tests.", "The wire is a square one along a, the best of three directions at right angles, whose walls scatter every electron diffusely. Wires in other directions may differ: in our two tests on cubic metals, they gave up to 7% more in NiAl, and about twice as much in ReO₃.", "The mean free path isn't scaled to the converged plasma energy, and its convergence with the mesh for the Fermi surface wasn't checked. With an eighth of the points on the mesh for the Fermi surface, the resistivity comes out within 1%, and the wire's differs by under 1%. The full mesh's density of states is within 3% of the converged one. The phonons' own mesh wasn't refined. The phonons were calculated directly at none of the wavevectors that would double the primitive cell, so an instability there could be missed."]}, "run_times": {"this_property": ["r²SCAN single point (3 atoms, 150 k-points): 8 s on 4 vCPUs (Intel Xeon).", "r²SCAN relaxation (3 atoms, 576 k-points, 4 steps): 17 s on 4 vCPUs (Intel Xeon).", "r²SCAN relaxation (3 atoms, 3,136 k-points, 4 steps): 14 s on 16 vCPUs (Intel Xeon).", "r²SCAN DFPT electron–phonon coupling with its ground state, Boltzmann resistivity and Eliashberg equations (3 atoms, 9×9×9 k-mesh, 3×3×3 q-mesh, 24×24×24 fine k- and q-mesh): 6.3 min on 16 vCPUs (Intel Xeon).", "Together these used 1.8 vCPU-hours."]}}